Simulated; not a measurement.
{"formula": "Li3GaN2", "space_group": "Ia-3", "property": "orbital make-up of the electronic states", "method": {"name": "r²SCAN, with Löwdin's projections of the states", "program": "our DFT code", "known_error": "In our tests on 61 crystals, our DFT code and VASP agreed within 0.05 eV on a centre and 1 point on a share nine times in ten, but another choice of orbitals often changes a share by 10 to 60% of itself, and typically moves a centre by 0.1 eV, or by 0.3 for an early metal's d and 0.7 for a metal's p."}, "notes": ["Our DFT code projects the states on free atoms' orbitals, made orthogonal by Löwdin's method, and our own script averages over energy, so counts and shares are approximate.", "A shell's centre is the mean energy of the middle 80% of its filled states, over all its element's atoms, and its marks are the means around their 10% and 90% points. Its count includes its share of the bonds, so a formally empty shell has one too.", "What a shell has below the lowest energy that is counted, as in the 2s bands of N, O and F, is left out, so its count can be short.", "Energies are from the valence-band top, and states are counted down to −12 eV, or −17 for Ga 4s. A shell may have gaps between its marks, so its centre is a mean and needn't be a level. Weight in a distant band can pull a mark far out, and the centre too.", "The shares of the highest filled and the lowest empty state are means over any states that are degenerate with them. Those within 0.3 eV can differ, since a flatter band nearby can outweigh that state.", "The remaining notes are on the crystal's structure and ground state.", "The gap in r²SCAN is typically 20 to 30% too narrow, by our tests."], "caution": "Some of these results are doubtful; see the notes after them.", "structure": {"cell": {"a": 9.559}, "sites": [["Li", "48e", 0.1147, 0.1464, 0.3776], ["Ga", "16c", 0.118, 0.118, 0.118], ["N", "8a", 0, 0, 0], ["N", "24d", 0.2274, 0, 0.25]], "relaxed_in": "r²SCAN", "starting_structure": "a measured one from the Crystallography Open Database"}, "values": {"filled_shells": {"Ga 4s": {"electrons_per_atom": 0.8, "centre_eV": -7.72, "lower_mark_eV": -14.8, "upper_mark_eV": -3.7}, "Ga 4p": {"electrons_per_atom": 1.1, "centre_eV": -3.12, "lower_mark_eV": -4.9, "upper_mark_eV": -1.6}, "N 2p": {"electrons_per_atom": 4.6, "centre_eV": -1.89, "lower_mark_eV": -4.6, "upper_mark_eV": -0.5}}, "shares_within_0.3_eV_of_the_valence_band_top_percent": {"N 2p": 95, "the rest": 5}, "shares_within_0.3_eV_of_the_conduction_band_bottom_percent": {"Ga 4p": 32, "N 2p": 8, "Ga 4s": 6, "the rest": 55}, "shares_of_the_highest_filled_state_percent": {"N 2p": 96, "the rest": 4}, "shares_of_the_lowest_empty_state_percent": {"Ga 4p": 17, "Ga 4s": 10, "N 2p": 7, "the rest": 66}}, "ground_state": {"method": "r²SCAN", "program": "our DFT code", "energy_above_hull_meV_per_atom": 0, "magnetic_order": "none"}, "notes_on_the_results": {"notes": ["The rest of the states lies in shells that aren't named, such as most elements' outer s, or in no orbital, as between the atoms. At the conduction-band bottom it is so large that the named shells are a poor description. Most metals' empty p shells aren't projected on, so their neighbours' counts and shares take in part of that weight."]}, "run_times": {"this_property": ["Our DFT code, r²SCAN single point with density of states (48 atoms, 4×4×4 k-mesh, 8×8×8 k-mesh for the density of states): 29 s on 16 vCPUs (AMD EPYC)."]}}